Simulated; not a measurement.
{"formula": "C24H18N4", "space_group": "P-1", "property": "band gap", "method": {"name": "HSE06, without phonons or spin–orbit coupling, but for the values that name the coupling", "program": "dft", "known_error": ""}, "notes": ["Coordinates of k are in the reciprocal axes of the conventional cell."], "values": {"band_gap_eV": 3.2, "gap_type": "indirect", "valence_top_at": "Γ", "conduction_bottom_at": "zone-boundary point k = (−0.5, 0.5, 0.5)", "least_direct_gap_eV": 3.42, "least_direct_gap_at": "Γ", "band_gap_with_spin_orbit_eV": 3.2}, "structure": {"cell": {"a": 6.087, "b": 6.957, "c": 10.26, "alpha": 90.67, "beta": 91.97, "gamma": 94.43}, "sites": [["C", "2i", 0.0186, 0.2476, 0.4595], ["C", "2i", 0.0722, 0.4272, 0.2209], ["C", "2i", 0.1104, 0.7012, 0.762], ["C", "2i", 0.1394, 0.7911, 0.6417], ["C", "2i", 0.2028, 0.3727, 0.4407], ["C", "2i", 0.2297, 0.464, 0.3216], ["C", "2i", 0.284, 0.8745, 0.1041], ["C", "2i", 0.3052, 0.1694, 0.7968], ["C", "2i", 0.3355, 0.9224, 0.6217], ["C", "2i", 0.3573, 0.983, 0.2135], ["C", "2i", 0.397, 0.2763, 0.9031], ["C", "2i", 0.4307, 0.0376, 0.7359], ["H", "2i", 0.0071, 0.8225, 0.4481], ["H", "2i", 0.0934, 0.4985, 0.1282], ["H", "2i", 0.121, 0.891, 0.0606], ["H", "2i", 0.1396, 0.1918, 0.7609], ["H", "2i", 0.2328, 0.7274, 0.841], ["H", "2i", 0.2535, 0.0835, 0.2574], ["H", "2i", 0.3251, 0.4, 0.5194], ["H", "2i", 0.3064, 0.3852, 0.9497], ["H", "2i", 0.3721, 0.5642, 0.3075], ["N", "2i", 0.4014, 0.7454, 0.0464], ["N", "2i", 0.4108, 0.9334, 0.5054]], "relaxed_in": "r²SCAN+rVV10", "starting_structure": "a measured one from the Crystallography Open Database"}, "ground_state": {"method": "r²SCAN+rVV10", "program": "dft", "energy_above_hull_meV_per_atom": 236, "band_gap_eV": 2.42, "magnetic_order": "none"}, "notes_on_the_results": {"notes": ["Spin–orbit coupling doesn't change the gap in r²SCAN on this structure, and so is taken not to change HSE06's.", "The remaining notes are on the crystal's structure and ground state.", "Its volume ends 7% smaller than in the measured structure from which it began. The calculation leaves out thermal and zero-point expansion."]}, "run_times": {"this_property": ["HSE06 single point with band energies (46 atoms, 24 k-points, bands at 5 k-points): 20 s on 32 vCPUs (AMD EPYC).", "r²SCAN single point, 2 runs (46 atoms): 6 s (24 k-points) and 13 s (90 k-points) on 16 vCPUs (AMD EPYC).", "r²SCAN single point with band energies, 2 runs (46 atoms, 24 k-points): 14 s (bands at 87 k-points) and 17 s (bands at 39 k-points) on 16 vCPUs.", "r²SCAN+SOC single point with band energies (46 atoms, 24 k-points, with a search for the band edges over many further k-points): 14 s on 16 vCPUs (AMD EPYC).", "Together these used 28 vCPU-minutes.", "Of these, the runs added for a study of the band edges with spin–orbit coupling (methods run: r²SCAN, r²SCAN+SOC) used 17 vCPU-minutes.", "A calculation may also rest on runs that weren't added for it."]}}